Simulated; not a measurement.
{"formula": "Zr2Ga3Al3", "space_group": "Pmmm", "property": "Bader charges", "method": {"name": "r²SCAN, with Bader's analysis of the density", "program": "our DFT code", "known_error": "In our tests on over 100 crystals, our DFT code's and VASP's mean charges of an element differed by 0.01 e in the median, and by about 0.3 e at most, in perchlorates, where our DFT code's match a calculation with all the electrons."}, "notes": ["Sites are numbered by element in the order of the structure's list, and are given only where an element's atoms differ by 0.05 e or more.", "A Bader charge is not an oxidation state: in a salt it's usually smaller, and in an alloy it also counts how the atoms share the space.", "Our own script averages the atoms' charges, and gives any maximum of the density on a bond between two like atoms of a non-metal or metalloid to those atoms.", "Electrons between the atoms, as in an electride, count as an atom's unless the density has a maximum there."], "structure": {"cell": {"a": 4.039, "b": 4.075, "c": 8.255}, "sites": [["Zr", "2q", 0, 0, 0.2442], ["Ga", "1b", 0.5, 0, 0], ["Ga", "2t", 0.5, 0.5, 0.2606], ["Al", "1d", 0.5, 0, 0.5], ["Al", "1e", 0, 0.5, 0], ["Al", "1g", 0, 0.5, 0.5]], "relaxed_in": "r²SCAN", "starting_structure": "a calculated one from the Alexandria database"}, "values": {"mean_charges_e": {"Zr": 1.06, "Ga": -0.85, "Al": 0.15}, "charges_of_unlike_sites_e": {"Ga1": -0.73, "Ga2": -0.92, "Al1": 0.1, "Al2": 0.22, "Al3": 0.13}, "mean_basin_volumes_Å3": {"Zr": 15.6, "Ga": 19.6, "Al": 15.3}}, "ground_state": {"method": "r²SCAN", "program": "our DFT code", "energy_above_hull_meV_per_atom": 61, "magnetic_order": "none"}, "notes_on_the_results": {"notes": ["The remaining notes are on the crystal's structure and ground state.", "Another structure of this formula, one from our own calculations in space group I4mm, lies 60 meV per atom below the crystal."]}, "run_times": {"this_property": ["Our DFT code, r²SCAN single point with Bader charges (8 atoms, 648 k-points): 18 s on 4 vCPUs (AMD EPYC)."]}}